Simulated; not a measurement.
{"formula": "BaLa2ScO5", "space_group": "Immm", "property": "Bader charges", "method": {"name": "r²SCAN, with Bader's analysis of the density", "program": "our DFT code", "known_error": "In our tests on over 100 crystals, our DFT code's and VASP's mean charges of an element differed by 0.01 e in the median, and by about 0.3 e at most, in perchlorates, where our DFT code's match a calculation with all the electrons."}, "notes": ["A Bader charge is not an oxidation state: in a salt it's usually smaller, and in an alloy it also counts how the atoms share the space.", "Our own script averages the atoms' charges, and gives any maximum of the density on a bond between two like atoms of a non-metal or metalloid to those atoms.", "Electrons between the atoms, as in an electride, count as an atom's unless the density has a maximum there.", "The remaining notes are on the crystal's structure and ground state.", "Without a U, r²SCAN can turn an insulating oxide or halide with moments into a metal.", "r²SCAN can give a metal moments that are too large, or that the real one lacks, and can choose the wrong order."], "caution": "The crystal's structure or ground state is in some doubt; see the notes after the results.", "structure": {"cell": {"a": 4.046, "b": 6.094, "c": 11.81}, "sites": [["Ba", "2a", 0, 0, 0], ["La", "4j", 0.5, 0, 0.2842], ["Sc", "2c", 0.5, 0.5, 0], ["O", "2d", 0.5, 0, 0.5], ["O", "8l", 0, 0.2325, 0.3634]], "relaxed_in": "r²SCAN", "starting_structure": "a calculated one from the Alexandria database"}, "values": {"mean_charges_e": {"Ba": 1.25, "La": 1.92, "Sc": 2.04, "O": -1.43}, "mean_basin_volumes_Å3": {"Ba": 27.5, "La": 19.6, "Sc": 8.1, "O": 14.2}}, "ground_state": {"method": "r²SCAN", "program": "our DFT code", "energy_above_hull_meV_per_atom": 58, "magnetic_order": "ferromagnetic", "kind_of_order_is_decided_in_this_method": false}, "notes_on_the_results": {"notes": ["The remaining notes are on the crystal's structure and ground state.", "The magnetic order is undecided, since no order with opposed spins was tried."]}, "run_times": {"this_property": ["Our DFT code, r²SCAN single point with Bader charges (9 atoms, 648 k-points, spin-polarised): 25 s on 16 vCPUs (AMD EPYC)."]}}